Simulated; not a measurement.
{"formula": "Cd2SnSiP4", "space_group": "I-4", "property": "point defect", "of": {"defect": "Al on Sn's site"}, "method": {"name": "r²SCAN supercell at one k-point, searched from several starting structures in PBEsol, corrected for its size, and set against HSE06's band edges", "program": "VASP 6.6.1, with our DFT code for the band edges and the permittivity, and pydefect 0.10.1 for the correction", "known_error": "Twenty-four acceptors' levels were 0.26 eV from measured ones on average, and mostly too deep; formation energies were 0.5 eV off for Schottky and Frenkel pairs, nearly all in halides, and a like calculation of neutral oxygen vacancies was 0.8 eV off."}, "notes": ["Charges from +1 to −1 were calculated, in a supercell of 48 atoms whose images lie 10.7 Å apart. There, at one mean-value k-point, away from Γ, VASP relaxed ten defect structures with PBEsol, and then, with r²SCAN, the best at each charge that the defect held. A relaxation stops, often at its first step in the second functional, once it is predicted to gain under 4 meV more in the first or 8 meV in the second, and that gain is counted. One that runs out of steps may have up to 50 meV left. The size correction (after Kumagai and Oba) uses a static permittivity of 12.7 to 13.0 by axis.", "The remaining notes are on the crystal's structure and ground state.", "The gap in r²SCAN is typically 20 to 30% too narrow, by our tests."], "values": {"host_band_gap_eV": 1.95, "stable_charges": [1, 0, -1], "transition_levels": [{"charges": "+1/0", "above_valence_band_eV": 0.01, "below_conduction_band_eV": 1.94}, {"charges": "0/-1", "above_valence_band_eV": 0.03, "below_conduction_band_eV": 1.92, "kind": "shallow acceptor"}], "formation_energy_with_fermi_level_at_valence_band_top_eV": {"+1": 1.05, "0": 1.07, "-1": 1.1}, "formation_energy_with_fermi_level_in_mid_gap_eV": 0.12, "growth_for_these_energies": {"favours_the_defect": "most", "chemical_potentials_from_elements_at_0_K_eV": {"Al": -1.22, "Sn": -0.1}, "in_equilibrium_with": ["solid CdSnP₂ from the Materials Project", "solid AlP from the Materials Project", "solid CdP₂ from the Materials Project", "solid Cd₃P₂ from the Materials Project"]}}, "structure": {"cell": {"a": 5.81, "c": 11.054}, "sites": [["Cd", "2a", 0, 0, 0], ["Cd", "2c", 0, 0.5, 0.25], ["Sn", "2b", 0, 0, 0.5], ["Si", "2d", 0, 0.5, 0.75], ["P", "8g", 0.2231, 0.2709, 0.6338]], "relaxed_in": "r²SCAN", "starting_structure": "a calculated one, made by putting other elements into a structure from the Materials Project or the Crystallography Open Database and relaxing it with the learned potential PET-OMat"}, "ground_state": {"method": "r²SCAN", "program": "our DFT code", "energy_above_hull_meV_per_atom": 4, "magnetic_order": "none"}, "notes_on_the_results": {"notes": ["Aligned by the mean electrostatic potential, HSE06's valence-band top lies 0.27 eV below r²SCAN's, and its conduction-band bottom 0.11 eV above r²SCAN's, whose gap is 1.57 eV with the supercell's settings. These values leave out spin–orbit coupling, which hardly changes the ground state's gap. Unless it is said below, a deep level stays put while those edges move, so its depth changes by that edge's shift.", "The level (0/−1) is shallow: no deeper state of its hole was found by a search that began in PBEsol, and a hydrogen-like model with a calculated band mass of 0.4 free-electron masses binds it by roughly 0.033 eV.", "At a charge of −1, it has 4 P at 2.37 Å, where Sn had 4 P at 2.52 Å. At a charge of +1, it has 4 P at 2.30 to 2.40 Å, where Sn had 4 P at 2.52 Å, and lies 0.4 Å off the site, and 2 P atoms have moved 0.9 Å off their sites, and two P have formed a bond of 2.26 Å.", "These energies put the crystal 4 meV per atom above its competing phases of other formulas, which is within the functional's error, so it is taken as level with them, which narrows the chemical potentials' range or fixes them.", "With the Fermi level less than 0.85 eV below the conduction-band bottom its energy is below zero, so it would form until it had pushed the Fermi level back.", "The level (+1/0) lies so near the valence-band top that the charge +1 may not be stable. This Al has no valence electron left to give once the defect's charge is −1, so at +1 the further holes are on the host's atoms. Only the nearest neighbours are listed, so longer bonds may be left out."]}, "run_times": {"this_property": ["Our DFT code, r²SCAN single point (8 atoms, 4×4×4 k-mesh): 9 s on 4 vCPUs (AMD EPYC).", "Our DFT code, HSE06 single point with band energies (8 atoms, 4×4×4 k-mesh, bands at 2 k-points): 47 s on 16 vCPUs (AMD EPYC).", "Our DFT code, r²SCAN single point with band energies (8 atoms, 5×5×5 k-mesh, bands at 4 k-points): 9 s on 4 vCPUs (AMD EPYC).", "Our DFT code, r²SCAN DFPT Γ-point phonons, permittivity and Born charges with their ground state (8 atoms, 75 k-points, 7×7×7 k-mesh for the density and further k-points of its own for the field's response): 45 s on 16 vCPUs (AMD EPYC).", "pydefect, finite-size charge corrections, 9 runs: 3 s each on 4 vCPUs (AMD EPYC), summing to 27 s.", "Its runs, timed or not, include those on the perfect crystal, and any on an element, but not those behind its hull of competing phases."]}}